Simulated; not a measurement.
{"formula": "Ag5AuTe3", "space_group": "C2/c", "property": "Bader charges", "method": {"name": "r²SCAN, with Bader's analysis of the density", "program": "our DFT code", "known_error": "In our tests on over 100 crystals, our DFT code's and VASP's mean charges of an element differed by 0.01 e in the median, and by about 0.3 e at most, in perchlorates, where our DFT code's match a calculation with all the electrons."}, "notes": ["A Bader charge is not an oxidation state: in a salt it's usually smaller, and in an alloy it also counts how the atoms share the space.", "Our own script averages the atoms' charges, and gives any maximum of the density on a bond between two like atoms of a non-metal or metalloid to those atoms.", "Electrons between the atoms, as in an electride, count as an atom's unless the density has a maximum there.", "The values leave out spin–orbit coupling.", "The remaining notes are on the crystal's structure and ground state.", "r²SCAN puts Cu's and Ag's filled d levels too high, so such a compound's gap is typically 0.6 to 1.1 eV too narrow, and can close."], "structure": {"cell": {"a": 14.924, "b": 6.066, "c": 9.98, "beta": 104.74}, "sites": [["Ag", "4e", 0, 0.2425, 0.25], ["Ag", "8f", 0.1635, 0.2492, 0.636], ["Ag", "8f", 0.1686, 0.239, 0.1442], ["Au", "4e", 0, 0.7325, 0.25], ["Te", "4a", 0, 0, 0], ["Te", "8f", 0.1676, 0.4992, 0.8811]], "relaxed_in": "r²SCAN", "starting_structure": "a calculated one from the Alexandria database"}, "values": {"mean_charges_e": {"Ag": 0.19, "Au": -0.2, "Te": -0.26}, "mean_basin_volumes_Å3": {"Ag": 20.8, "Au": 24.9, "Te": 29.9}}, "ground_state": {"method": "r²SCAN", "program": "our DFT code", "energy_above_hull_meV_per_atom": 73, "magnetic_order": "none"}, "run_times": {"this_property": ["Our DFT code, r²SCAN single point with Bader charges (18 atoms, 240 k-points): 32 s on 16 vCPUs (AMD EPYC)."]}}